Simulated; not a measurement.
{"formula": "Sc2Zn2Al", "space_group": "P4/mbm", "property": "electric field gradients and quadrupole couplings", "method": {"name": "r²SCAN", "program": "dft", "known_error": "In our tests on 74 crystals, 83 quadrupole couplings of various elements lay typically 10% from the measured ones, and within 25% four times in five, though small ones can be far off."}, "notes": ["The gradients are for atoms at rest. Vzz is the tensor's principal value of largest size. A coupling is the size of eQVzz/h, for the isotope's tabulated quadrupole moment Q (Stone, IAEA, INDC(NDS)-0833, 2021)."], "caution": "Some of these results are doubtful; see the notes after them.", "values": {"sites": {"Sc": {"Vzz_1e21_V_per_m2": -3.47, "asymmetry": 0.14, "isotope": "45Sc", "quadrupole_coupling_size_MHz": 18.4, "highest_NQR_line_MHz": 3.94}, "Zn": {"Vzz_1e21_V_per_m2": -3.52, "asymmetry": 0.73, "isotope": "67Zn", "quadrupole_coupling_size_MHz": 10.4, "highest_NQR_line_MHz": 2.87}, "Al": {"Vzz_1e21_V_per_m2": 1.2, "asymmetry": 0.0, "Vzz_axis": "along c", "isotope": "27Al", "quadrupole_coupling_size_MHz": 4.27, "highest_NQR_line_MHz": 1.28}}}, "structure": {"cell": {"a": 6.735, "c": 4.054}, "sites": [["Sc", "4g", 0.1702, 0.6702, 0], ["Zn", "4h", 0.3704, 0.8704, 0.5], ["Al", "2b", 0, 0, 0.5]], "relaxed_in": "r²SCAN", "starting_structure": "a calculated one from the Alexandria database"}, "ground_state": {"method": "r²SCAN", "program": "dft", "energy_above_hull_meV_per_atom": 35, "magnetic_order": "none"}, "notes_on_the_results": {"notes": ["By Löwdin's projections, Al's p orbital along the axis of Vzz holds 0.97 electrons, and the two across it 1.09 each on average. These counts move charge from anions to cations, so they compare only between sites with like neighbours, and to about 0.03 electron. In our tests an imbalance of under 0.2 electron followed the gradient poorly.", "At Sc and Zn, a coarser mesh of k-points may change the gradient by up to a quarter, or by 0.04 × 10²¹ V/m² where it is small."]}, "run_times": {"this_property": ["r²SCAN single point with electric field gradients (10 atoms, 2,106 k-points): 12 s on 16 vCPUs (AMD EPYC).", "r²SCAN single point with electric field gradients (10 atoms, 980 k-points): 21 s on 4 vCPUs (AMD EPYC).", "r²SCAN single point (10 atoms, 504 k-points): 19 s on 4 vCPUs (AMD EPYC).", "Together these used 5.9 vCPU-minutes."]}}